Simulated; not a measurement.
{"formula": "MnZn6", "space_group": "R-3m", "property": "plasma frequency and Fermi velocity", "method": {"name": "r²SCAN", "program": "The DFT code and BoltzTraP2 26.3.1", "known_error": "In our tests on 28 metals, its plasma frequencies missed the measured ones by 13% in the median and were mostly too high, most of all in the magnets Fe and FeSn, at 1.7 and 2.6 times the measured."}, "notes": ["BoltzTraP2 interpolated the bands from 765 irreducible k-points. The sums over the Fermi surface are at 300 K, without spin–orbit coupling. The plasma frequency is Drude's, unscreened. All electrons are taken to have one mean free path λ, which isn't calculated. Correlations that make electrons heavier are left out.", "These are the figures of the magnetic order that is given, and can change much with that order.", "The remaining notes are on the crystal's structure and ground state.", "r²SCAN can give a metal moments that are too large, or that the real one lacks, and can choose the wrong order."], "structure": {"cell": {"a": 4.205, "c": 20.365}, "sites": [["Mn", "3a", 0, 0, 0], ["Zn", "6c", 0, 0, 0.1302], ["Zn", "6c", 0, 0, 0.2543], ["Zn", "6c", 0, 0, 0.386]], "relaxed_in": "r²SCAN", "starting_structure": "a calculated one from the Alexandria database"}, "values": {"plasma_frequency_eV": 5.18, "rms_fermi_velocity_1e5_m_per_s": 7.6, "resistivity_times_mean_free_path_1e-16_ohm_m2": 14.9, "lowest_plasma_frequency_eV": 3.4, "highest_plasma_frequency_eV": 5.87, "resistivity_times_mean_free_path_along_best_axis_1e-16_ohm_m2": 11.8, "resistivity_times_mean_free_path_along_worst_axis_1e-16_ohm_m2": 30.3}, "ground_state": {"method": "r²SCAN", "program": "dft", "energy_above_hull_meV_per_atom": 12, "magnetic_order": "antiferromagnetic"}, "notes_on_the_results": {"notes": ["The plasma frequency is 5.87 eV in the ab plane and 3.40 along c, with a root mean square of 5.18. On their own k-mesh, these sums have 0.26 states per eV and atom at the Fermi level.", "The resistivity times λ is 11.8 × 10⁻¹⁶ Ω m² in the ab plane and 30.3 along c, with a harmonic mean of 14.9."]}, "run_times": {"this_property": ["r²SCAN single point with band energies, 7 runs (14 atoms, 432 k-points, spin-polarised): from 15 s (bands at 49 k-points) to 56 s (bands at 765 k-points) on 16 vCPUs, summing to 4.3 min.", "BoltzTraP2, band interpolation and Boltzmann transport, 4 runs (14 atoms, 18 bands): from 8 s (49 irreducible k-points) to 20 s (765 irreducible k-points) on 4 vCPUs (AMD EPYC), summing to 53 s.", "Together these used 72 vCPU-minutes."]}}